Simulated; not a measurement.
{"formula": "ScCoNi2Ga4", "space_group": "R-3m", "property": "plasma frequency and Fermi velocity", "method": {"name": "r²SCAN", "program": "The DFT code and BoltzTraP2 26.3.1", "known_error": "In our tests on 28 metals, its plasma frequencies missed the measured ones by 13% in the median and were mostly too high, most of all in the magnets Fe and FeSn, at 1.7 and 2.6 times the measured."}, "notes": ["BoltzTraP2 interpolated the bands from 213 irreducible k-points. The sums over the Fermi surface are at 300 K, without spin–orbit coupling. The plasma frequency is Drude's, unscreened. All electrons are taken to have one mean free path λ, which isn't calculated. Correlations that make electrons heavier are left out.", "These are the figures of the magnetic order that is given, and can change much with that order.", "The remaining notes are on the crystal's structure and ground state.", "r²SCAN puts the magnetic metals Cr, Fe and Co too low in energy beside many of their compounds, so one that has been made can seem unstable, most of all where that element is among its competing phases.", "r²SCAN can give a metal moments that are too large, or that the real one lacks, and can choose the wrong order."], "caution": "The crystal's structure or ground state is in some doubt; see the notes after the results.", "structure": {"cell": {"a": 4.009, "c": 24.402}, "sites": [["Sc", "3a", 0, 0, 0], ["Co", "3b", 0, 0, 0.5], ["Ni", "6c", 0, 0, 0.2367], ["Ga", "6c", 0, 0, 0.1308], ["Ga", "6c", 0, 0, 0.399]], "relaxed_in": "r²SCAN", "starting_structure": "a calculated one from the Alexandria database"}, "values": {"plasma_frequency_eV": 4.45, "rms_fermi_velocity_1e5_m_per_s": 5.36, "resistivity_times_mean_free_path_1e-16_ohm_m2": 14.1, "lowest_plasma_frequency_eV": 2.66, "highest_plasma_frequency_eV": 5.12, "resistivity_times_mean_free_path_along_best_axis_1e-16_ohm_m2": 10.8, "resistivity_times_mean_free_path_along_worst_axis_1e-16_ohm_m2": 35.6, "spin_polarisation_of_current_percent": 37}, "ground_state": {"method": "r²SCAN", "program": "dft", "energy_above_hull_meV_per_atom": 104, "magnetic_order": "ferromagnetic", "kind_of_order_is_decided_in_this_method": false}, "notes_on_the_results": {"notes": ["The plasma frequency is 5.12 eV in the ab plane and 2.66 along c, with a root mean square of 4.45.", "The resistivity times λ is 10.8 × 10⁻¹⁶ Ω m² in the ab plane and 35.6 along c, with a harmonic mean of 14.1.", "The mean plasma frequency is 3.68 eV for the majority spin and 2.49 eV for the minority spin, which add in squares. In these sums the two spins have 0.23 and 0.14 states per eV and atom, with root-mean-square velocities of 5.62 and 4.91 × 10⁵ m/s. With one relaxation time, the current's spin polarisation is 37%, in favour of the majority spin.", "The remaining notes are on the crystal's structure and ground state.", "The magnetic order is undecided, since the lowest states are too close to rank with confidence."]}, "run_times": {"this_property": ["r²SCAN single point with band energies, 3 runs (8 atoms, 1,024 k-points, spin-polarised): from 11 s (bands at 213 k-points) to 33 s (bands at 320 k-points) on 16 vCPUs, summing to 58 s.", "BoltzTraP2, band interpolation and Boltzmann transport, 2 runs (8 atoms, 12 bands): 10 s (80 irreducible k-points) and 11 s (213 irreducible k-points) on 4 vCPUs (AMD EPYC).", "Together these used 17 vCPU-minutes."]}}